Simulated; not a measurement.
{"formula": "Na3Ag(NO3)4", "space_group": "R32", "property": "orbital make-up of the electronic states", "method": {"name": "r²SCAN, with Löwdin's projections of the states", "program": "our DFT code", "known_error": "In our tests on 61 crystals, our DFT code and VASP agreed within 0.05 eV on a centre and 1 point on a share nine times in ten, but another choice of orbitals often changes a share by 10 to 60% of itself, and typically moves a centre by 0.1 eV, or by 0.3 for an early metal's d and 0.7 for a metal's p."}, "notes": ["Our DFT code projects the states on free atoms' orbitals, made orthogonal by Löwdin's method, and our own script averages over energy, so counts and shares are approximate.", "A shell's centre is the mean energy of the middle 80% of its filled states, over all its element's atoms, and its marks are the means around their 10% and 90% points. Its count includes its share of the bonds, so a formally empty shell has one too.", "What a shell has below the lowest energy that is counted, as in the 2s bands of N, O and F, is left out, so its count can be short.", "Energies are from the valence-band top, and states are counted down to −12 eV. A shell may have gaps between its marks, so its centre is a mean and needn't be a level. Weight in a distant band can pull a mark far out, and the centre too.", "The shares of the highest filled and the lowest empty state are means over any states that are degenerate with them. Those within 0.3 eV can differ, since a flatter band nearby can outweigh that state.", "The rest of the states lies in shells that aren't named, such as most elements' outer s, or in no orbital, as between the atoms. Most metals' empty p shells aren't projected on, so their neighbours' counts and shares take in part of that weight.", "The remaining notes are on the crystal's structure and ground state.", "r²SCAN puts Cu's and Ag's filled d levels too high, so such a compound's gap is typically 0.8 to 1.5 eV too narrow, and can close."], "values": {"filled_shells": {"Ag 4d": {"electrons_per_atom": 9.9, "centre_eV": -1.05, "lower_mark_eV": -2.6, "upper_mark_eV": -0.2}, "N 2p": {"electrons_per_atom": 1.8, "centre_eV": -8.31, "lower_mark_eV": -8.7, "upper_mark_eV": -7.8}, "O 2p": {"electrons_per_atom": 4.5, "centre_eV": -3.69, "lower_mark_eV": -8.7, "upper_mark_eV": -0.9}}, "shares_within_0.3_eV_of_the_valence_band_top_percent": {"O 2p": 50, "Ag 4d": 49, "the rest": 1}, "shares_within_0.3_eV_of_the_conduction_band_bottom_percent": {"O 2p": 47, "N 2p": 36, "Ag 4d": 1, "the rest": 16}, "shares_of_the_highest_filled_state_percent": {"O 2p": 54, "Ag 4d": 45, "the rest": 1}, "shares_of_the_lowest_empty_state_percent": {"O 2p": 46, "N 2p": 37, "Ag 4d": 1, "the rest": 17}}, "structure": {"cell": {"a": 10.232, "c": 8.38}, "sites": [["Na", "9d", 0.5214, 0, 0], ["Ag", "3a", 0, 0, 0], ["N", "3b", 0, 0, 0.5], ["N", "9e", 0.478, 0, 0.5], ["O", "9e", 0.5997, 0, 0.5], ["O", "9e", 0.8778, 0, 0.5], ["O", "18f", 0.0219, 0.2109, 0.8272]], "relaxed_in": "r²SCAN", "starting_structure": "a calculated one from the Alexandria database"}, "ground_state": {"method": "r²SCAN", "program": "our DFT code", "energy_above_hull_meV_per_atom": 9, "magnetic_order": "none"}, "run_times": {"this_property": ["Our DFT code, r²SCAN single point with density of states (20 atoms, 4×4×4 k-mesh, 9×9×9 k-mesh for the density of states): 34 s on 16 vCPUs (Intel Xeon)."]}}